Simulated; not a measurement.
{"property": "binding energies and charge levels of a defect pair", "host": "zinc-blende GaAs", "formula": "GaAs", "space_group": "F-43m", "defect": "In on a site of Ga next to a vacancy of As", "symbol": "In_Ga–v_As", "method": "The defects' values and the gaps are calculated by DFT, and not measured. The main ones are the hybrid HSE06's, with r²SCAN's beside them where those were obtained. The program is the DFT code, a plane-wave PAW code, at 420 eV, with one mean-value k-point in each supercell. In every functional the cell is held at r²SCAN's lattice, and the host's sites and the distances between them are r²SCAN's. At each charge r²SCAN relaxed many starts in the small cell (sites, bonds made or broken, spins and random moves), and the best of those in the main cell. HSE06 then relaxed the best few at the charges that might be stable, with further starts where a carrier might settle on one atom. In the main cell the lowest states' energies add r²SCAN's change from that k-point to a 2×2×2 mesh. Charged cells have Kumagai and Oba's correction (Phys. Rev. B 89, 195205), by our own code, with the static permittivity. Band edges are the perfect crystal's in the same functional, a hybrid's from a coarse mesh plus r²SCAN's change to a fine one, and they aren't shifted to the measured gap. As a check of the size, r²SCAN's lowest structures were relaxed again in the large cell. There is no spin–orbit coupling, dispersion term or vibrational energy. Each run's spin is collinear and fixed. Open shells with no net spin were tried only on dangling bonds in a covalent crystal, or where some moments had turned over by themselves. Holes on separate anions were mostly tried only with parallel spins, so their net spin is undecided.", "known_error": "Against 60 measured levels of pairs, most of them in Si and none a deep one in an oxide, this method's HSE06 missed by 0.09 eV on average and by at most 0.42, so close levels or spins may be in the wrong order, and 14 of the 60 came out metastable or at or beyond a band's edge. Against 18 measured binding energies HSE06 missed by 0.21 eV on average and by at most 0.74, nearly always binding too strongly. Other functionals' values weren't checked against measurements. Levels in wide-gap oxides and nitrides are probably less sure, since they move with the share of exact exchange. The large cell moved about 95% of r²SCAN's levels and bindings by 0.09 eV or less, though it tends to move a layered host's further. Searching 61 defects again, with three times the random moves, found a lower state in HSE06 for 5 of them, by 0.2 to 0.5 eV, and at 7 of 183 stable charges.", "definitions": "The two parts are nearest neighbours of their kinds of site, and an interstitial lies beside its partner or on an atom beside it. A binding energy is the separate parts' energy less the pair's, so it's positive where they attract. At a fixed charge the parts share it in the cheapest way that their counted states allow, which may leave a hole (h⁺) or an electron (e⁻) to the crystal. At a given Fermi level each has its own stable charge, and electrons come and go at that level. A neutral defect is the lowest of its neutral state and its charged ones with their carriers given to the crystal, at the band's edge or self-trapped. Each charge has the lowest sites, shape and spin that were found for it, so a level may join states on unlike sites. Levels are thermodynamic. Stable charges, structures and unlabelled values are HSE06's. A level at or just beyond an edge is of a localised state, and may lie inside the real gap, above all where HSE06's is too narrow. Another functional's values are for the same charges, from its own valence band, and may lie outside its own gap. They're left out where no such state was obtained in it, or its lowest isn't counted. A state isn't counted if a carrier has over 30% of its weight spread on the far half of the atoms, so shallow, hydrogen-like levels are missing, and such a donor or acceptor shows as charged across the gap. Nor is one in which the host breaks down at an extreme charge, by joining its anions with more holes than the parts bring or by further atoms leaving their sites, though most that have a milder charge's shape do count, as do most pairs with v_O at +2. Such states weren't searched in full. A state's energy is its cell's less the perfect cell's, with its electrons exchanged at the valence band's top and no reservoir for its atoms. Its nearest atoms are in Å from its middle. An atom's moment is the spin in its share of the cell, which can be a neighbour's dangling bond's. A small v is a vacancy.", "notes_with_values_in_HSE06_unless_they_name_another_method": ["Some of these results are doubtful; see the notes after them."], "band_gap_eV": {"HSE06": 1.35, "r2SCAN": 0.96}, "binding_energies": {"at_fixed_charge": [{"reaction": "In_Ga(0) + v_As(+1) → In_Ga–v_As(+1)", "binding_eV": {"HSE06": 0.62, "r2SCAN": 0.64, "r2SCAN_in_the_large_cell": 0.64}}, {"reaction": "In_Ga(0) + v_As(-1) → In_Ga–v_As(-1)", "binding_eV": {"HSE06": 0.51, "r2SCAN": 0.53, "r2SCAN_in_the_large_cell": 0.54}}, {"reaction": "In_Ga(0) + v_As(-1) + e⁻ → In_Ga–v_As(-2)", "binding_eV": {"HSE06": 0.55}}], "by_fermi_level_in_HSE06": [{"fermi_level": "the valence band's top", "reaction": "In_Ga(0) + v_As(+3) + 2 e⁻ → In_Ga–v_As(+1)", "binding_eV": {"HSE06": 0.48}}, {"fermi_level": "mid-gap", "reaction": "In_Ga(0) + v_As(+1) → In_Ga–v_As(+1)", "binding_eV": {"HSE06": 0.62}}, {"fermi_level": "the conduction band's bottom", "reaction": "In_Ga(0) + v_As(-1) + e⁻ → In_Ga–v_As(-2)", "binding_eV": {"HSE06": 0.55}}], "between_neutral_defects_in_HSE06": {"binding_eV": {"HSE06": 0.73}, "with_their_carriers_in_the_crystal": []}}, "stable_charges_in_HSE06": [1, -1, -2], "charge_transition_levels": [{"transition": "(+1/-1)", "above_valence_band_eV": {"HSE06": 0.83, "r2SCAN": 0.61, "r2SCAN_in_the_large_cell": 0.6}, "below_conduction_band_in_HSE06_eV": 0.51}, {"transition": "(-1/-2)", "above_valence_band_eV": {"HSE06": 1.3, "r2SCAN": 0.96, "r2SCAN_in_the_large_cell": 0.96}, "below_conduction_band_in_HSE06_eV": 0.04}], "levels_of_metastable_charges_between": [{"transition": "(+1/0)", "above_valence_band_eV": {"HSE06": 0.84, "r2SCAN": 0.55, "r2SCAN_in_the_large_cell": 0.55}, "below_conduction_band_in_HSE06_eV": 0.51}, {"transition": "(0/-1)", "above_valence_band_eV": {"HSE06": 0.83, "r2SCAN": 0.67, "r2SCAN_in_the_large_cell": 0.65}, "below_conduction_band_in_HSE06_eV": 0.52}], "parts_alone": {"In_Ga": {"stable_charges_in_HSE06": [0], "charge_transition_levels": []}, "v_As": {"stable_charges_in_HSE06": [3, 1, -1], "charge_transition_levels": [{"transition": "(+3/+1)", "above_valence_band_eV": {"HSE06": 0.07, "r2SCAN": -0.16, "r2SCAN_in_the_large_cell": -0.15}, "below_conduction_band_in_HSE06_eV": 1.28}, {"transition": "(+1/-1)", "above_valence_band_eV": {"HSE06": 0.78, "r2SCAN": 0.56, "r2SCAN_in_the_large_cell": 0.55}, "below_conduction_band_in_HSE06_eV": 0.57}], "levels_of_metastable_charges_between": [{"transition": "(+3/+2)", "above_valence_band_eV": {"HSE06": 0.24, "r2SCAN": -0.03, "r2SCAN_in_the_large_cell": -0.03}, "below_conduction_band_in_HSE06_eV": 1.11}, {"transition": "(+1/0)", "above_valence_band_eV": {"HSE06": 0.95, "r2SCAN": 0.68, "r2SCAN_in_the_large_cell": 0.68}, "below_conduction_band_in_HSE06_eV": 0.4}, {"transition": "(0/-1)", "above_valence_band_eV": {"HSE06": 0.61, "r2SCAN": 0.43, "r2SCAN_in_the_large_cell": 0.41}, "below_conduction_band_in_HSE06_eV": 0.74}]}}, "states": [{"method": "HSE06, with r²SCAN's change to the finer mesh in its energy", "charge": 3, "stable_for_fermi_levels_eV": null, "net_spin_μB": 0, "structure": "One In lies 0.45 Å from a 4-fold site of Ga, with 3 As at 2.54 Å. A 4-fold site of As is empty, 2.90 Å from the In.", "energy_eV": {"HSE06": 3042.079}, "of_which_Kumagai_Oba_correction_eV": 0.646}, {"method": "HSE06, with r²SCAN's change to the finer mesh in its energy", "charge": 2, "stable_for_fermi_levels_eV": null, "net_spin_μB": 1, "structure": "One In lies on a 4-fold site of Ga, with 3 As at 2.62 Å. A 4-fold site of As is empty, 2.18 Å from the In. Its largest moments, in μB, are 0.36 on In, 0.10 on Ga and 0.10 on Ga.", "energy_eV": {"HSE06": 3042.068}, "of_which_Kumagai_Oba_correction_eV": 0.246}, {"method": "HSE06, with r²SCAN's change to the finer mesh in its energy", "charge": 1, "stable_for_fermi_levels_eV": [0.0, 0.83], "net_spin_μB": 0, "structure": "One In lies 0.74 Å from a 4-fold site of Ga, with 3 As at 2.68 to 2.76 Å and 1 Ga at 3.05 Å. A 4-fold site of As is empty, 1.74 Å from the In.", "energy_eV": {"HSE06": 3041.682}, "of_which_Kumagai_Oba_correction_eV": 0.037, "nearest_atoms": ["In -0.47 0.57 0.46", "Ga 1.69 0.82 -1.68", "As -2.33 2.25 -0.50", "As 0.51 2.24 2.33", "As -2.24 -0.56 2.25", "Ga -1.15 -2.14 -2.06", "Ga 2.11 -2.19 1.20"]}, {"method": "HSE06, with r²SCAN's change to the finer mesh in its energy", "charge": 0, "stable_for_fermi_levels_eV": null, "net_spin_μB": 1, "structure": "One In lies 0.94 Å from a 4-fold site of Ga, with 3 As at 2.71 to 2.81 Å and 2 Ga at 3.00 to 3.04 Å. A 4-fold site of As is empty, 1.53 Å from the In. Its largest moments, in μB, are 0.25 on Ga and 0.18 on Ga.", "energy_eV": {"HSE06": 3042.518}, "of_which_Kumagai_Oba_correction_eV": 0}, {"method": "HSE06, with r²SCAN's change to the finer mesh in its energy", "charge": -1, "stable_for_fermi_levels_eV": [0.83, 1.3], "net_spin_μB": 0, "structure": "One In lies 0.75 Å from a 4-fold site of Ga, with 3 As at 2.65 to 2.83 Å and 1 Ga at 2.84 Å. A 4-fold site of As is empty, 1.85 Å from the In. Of the host's other atoms, these have drawn together: Ga–Ga from 4.01 to 2.79 Å.", "energy_eV": {"HSE06": 3043.35}, "of_which_Kumagai_Oba_correction_eV": 0.126, "nearest_atoms": ["In 0.44 0.68 -0.45", "Ga -1.40 -2.21 -0.54", "Ga 0.58 -2.22 1.43", "Ga -1.57 0.84 1.56", "As -0.50 2.21 -2.40", "As 2.40 2.20 0.51", "As 2.22 -0.64 -2.21"], "next_state_found": {"method": "HSE06, with r²SCAN's change to the finer mesh in its energy", "higher_by_eV": {"HSE06": 0.13}, "net_spin_μB": 0, "structure": "One In lies between the sites, with 3 As at 2.74 to 2.93 Å and 2 Ga at 2.76 to 2.80 Å. A 4-fold site of As is empty, 1.35 Å from the In. A 4-fold site of Ga is empty, 1.15 Å from the In. The two empty sites are 2.45 Å apart."}}, {"method": "HSE06, with r²SCAN's change to the finer mesh in its energy", "charge": -2, "stable_for_fermi_levels_eV": [1.3, 1.35], "net_spin_μB": 1, "structure": "One In lies between the sites, with 3 Ga at 2.69 to 2.83 Å and 3 As at 2.93 to 3.03 Å. A 4-fold site of As is empty, 1.07 Å from the In. A 4-fold site of Ga is empty, 1.39 Å from the In. The two empty sites are 2.45 Å apart. Its largest moments, in μB, are 0.19 on Ga, 0.18 on Ga and 0.10 on In.", "energy_eV": {"HSE06": 3044.655}, "of_which_Kumagai_Oba_correction_eV": 0.425, "nearest_atoms": ["In -0.01 -0.09 0.09", "As -0.66 2.01 -2.01", "As 1.97 2.00 0.67", "As 1.97 -0.66 -2.00", "Ga -2.01 -1.87 -0.78", "Ga -2.02 0.78 1.88", "Ga 0.80 -1.90 1.90"]}], "search": {"charges_tried": [-3, -2, -1, 0, 1, 2, 3, 4, 5], "r2SCAN_relaxations_in_the_small_cell": 341, "r2SCAN_relaxations_in_the_main_cell": 69, "HSE06_relaxations": 24}, "host_crystal": {"lattice": "relaxed in r²SCAN", "primitive_cell_Å": ["2.8335 -2.8335 0.0000", "-2.8335 0.0000 -2.8333", "2.8335 2.8335 0.0000"], "atoms_Å": ["Ga 0.0000 0.0000 0.0000", "As 1.4167 -1.4167 -1.4167"], "static_permittivity_in_r2SCAN_xx_yy_zz": [13.6, 13.6, 13.6], "supercells": {"small": {"atoms": 64, "nearest_image_Å": 11.3}, "main": {"atoms": 216, "nearest_image_Å": 17.0, "matrix": [[3, 6, 3], [3, 0, 3], [3, 0, -3]], "k_point": [0.23, -0.23, -0.25]}, "large": {"atoms": 440, "nearest_image_Å": 23.7}}}, "notes_on_the_results": {"notes_with_values_in_HSE06_unless_they_name_another_method": ["In r²SCAN, at some Fermi levels, the atoms of v_As are lower as another defect of charge -3, which isn't counted. There: One Ga lies on a 4-fold site of As, with 3 Ga at 2.39 to 2.40 Å. A 4-fold site of Ga is empty, 2.54 Å from the Ga."]}, "run_times": ["search of many r²SCAN relaxations, four at a time, in the small cell, 13 runs (63 to 64 atoms): 480 to 2,014 s each on 16 vCPUs (AMD EPYC, Intel Xeon).", "r²SCAN relaxation, in the main cell: 72 s on 32 vCPUs (AMD EPYC).", "r²SCAN relaxation, in the main cell, 70 runs: 7 to 22 s each on one H100.", "HSE06 band edges, in the primitive cell (2 atoms): 15 s on 32 vCPUs (AMD EPYC).", "r²SCAN band edges, in the primitive cell, 2 runs (2 atoms): 6 to 25 s each on 32 vCPUs (AMD EPYC).", "HSE06 relaxation, in the main cell, 25 runs: 16 to 87 s each on one H100.", "r²SCAN single point, in the main cell on 2×2×2 k-points: 273 s on 32 vCPUs (AMD EPYC).", "r²SCAN single point, in the main cell on 2×2×2 k-points, 20 runs: 11 to 21 s each on one H100.", "r²SCAN single point, in the main cell, 8 runs: 5 to 8 s each on one H100.", "r²SCAN relaxation, in the large cell, 6 runs: 14 to 67 s each on one H100."]}